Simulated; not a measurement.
{"formula": "TlNiAu2O6", "space_group": "C2/c", "property": "electric field gradients and quadrupole couplings", "method": {"name": "r²SCAN+U (U = 2.4 eV on Ni)", "program": "our DFT code", "known_error": "These runs use our DFT code's usual PAW data, as the ground state did."}, "notes": ["The gradients are for atoms at rest. Vzz is the tensor's principal value of largest size. A coupling is the size of eQVzz/h, for the isotope's tabulated quadrupole moment Q (Stone, IAEA, INDC(NDS)-0833, 2021). A site's number counts its element's sites in the structure's order.", "Spin–orbit coupling is left out, which can move the gradients at and beside Tl and Au. In our tests it moved some heavy elements' by next to nothing, and Bi's in Bi₂Se₃ by over half.", "We haven't compared a gradient at Tl with measurement, so the known error doesn't cover it.", "The gradients are those of the magnetic state, whose order, uneven filling of the orbitals or slight distortion can give a site a gradient or an asymmetry that the structure's symmetry forbids. Where it makes a site's atoms differ, the largest is given. An NQR line leaves out the hyperfine field of that order, which would split it.", "The remaining notes are on the crystal's structure and ground state.", "In our tests on oxides, the gap in r²SCAN with a U missed measured ones by 0.5 eV on average, and was about as often too wide as too narrow.", "r²SCAN+U can choose the wrong magnetic order, or give one to a crystal that really has none."], "caution": "Some of these results are doubtful; see the notes after them.", "values": {"sites": {"Tl": {"Vzz_1e21_V_per_m2": -22.4, "asymmetry": 0.12}, "Ni": {"Vzz_1e21_V_per_m2": 2.66, "asymmetry": 0.16, "isotope": "61Ni", "quadrupole_coupling_size_MHz": 10.4, "highest_NQR_line_MHz": 5.23}, "Au": {"Vzz_1e21_V_per_m2": 11.6, "asymmetry": 0.2, "Vzz_axis": "at 65° to its shortest bond (to O)", "isotope": "197Au", "quadrupole_coupling_size_MHz": 153, "highest_NQR_line_MHz": 76.9}, "O1": {"Vzz_1e21_V_per_m2": -11.5, "asymmetry": 0.55, "isotope": "17O", "quadrupole_coupling_size_MHz": 7.12, "highest_NQR_line_MHz": 2.03}, "O2": {"Vzz_1e21_V_per_m2": 9.06, "asymmetry": 1.0, "isotope": "17O", "quadrupole_coupling_size_MHz": 5.61, "highest_NQR_line_MHz": 1.48}, "O3": {"Vzz_1e21_V_per_m2": -14.0, "asymmetry": 0.56, "isotope": "17O", "quadrupole_coupling_size_MHz": 8.64, "highest_NQR_line_MHz": 2.46}}}, "structure": {"cell": {"a": 11.969, "b": 7.056, "c": 6.048, "beta": 104.98}, "sites": [["Tl", "4e", 0, 0.1352, 0.25], ["Ni", "4e", 0, 0.6074, 0.25], ["Au", "8f", 0.2493, 0.1411, 0.7615], ["O", "8f", 0.0798, 0.1892, 0.6536], ["O", "8f", 0.0826, 0.4133, 0.1282], ["O", "8f", 0.1933, 0.1116, 0.3121]], "relaxed_in": "r²SCAN+U (U = 2.4 eV on Ni)", "starting_structure": "a calculated one from the Alexandria database"}, "ground_state": {"method": "r²SCAN+U", "program": "our DFT code", "energy_above_hull_meV_per_atom": 61, "magnetic_order": "ferromagnetic"}, "notes_on_the_results": {"notes": ["By Löwdin's projections in our DFT code, Au's d orbitals hold 8.95 electrons, and dxy + dx²−y² − (dxz + dyz)/2 − dz² is −0.12, with z along the axis of Vzz. These counts move charge from anions to cations, so they compare only between sites with like neighbours, and to about 0.03 electron. A positive imbalance makes Vzz more positive, but uneven p orbitals, which aren't counted, often outweigh it.", "The gradient at Au is less sure than the known error says. Those of linear gold(I) were 11 to 38% too small, and those of square-planar gold(III) up to 1.9 mm/s off, most of all where the measured one is near zero.", "The gradient at Ni is less sure than the known error says. In our repeats of gradients over 0.3 × 10²¹ V/m² that passed our other checks, our DFT code's and VASP's sizes differed by over a quarter at 17 of 48 sites of Ni, against 4% of the sites of most other elements.", "Where the asymmetry is near 1, Vzz's sign and axis say little.", "The remaining notes are on the crystal's structure and ground state.", "The electrons with a U may settle in several states, and this is the lowest that a search found in this cell."]}, "run_times": {"this_property": ["Our DFT code, r²SCAN+U single point with electric field gradients (20 atoms, 240 k-points, spin-polarised): 1.8 min on 16 vCPUs (Intel Xeon).", "Our DFT code, r²SCAN+U single point (20 atoms, 240 k-points, spin-polarised): 2.6 min on 16 vCPUs (Intel Xeon).", "Together these used 70 vCPU-minutes."]}}